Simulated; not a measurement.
{"formula": "Sc3Mg4Al", "space_group": "Immm", "property": "surface energy and work function", "of": {"face": "(0 1 1)", "terminations": ["Mg, with Sc at 0.63 Å and Mg at 1.25 Å beneath it as cut", "Mg, with Sc at 0.64 Å and Al at 1.20 Å beneath it as cut"]}, "method": {"name": "r²SCAN on a slab", "program": "dft", "known_error": "In our r²SCAN tests, work functions were 0.2 eV too low on average and up to 0.7 (37 faces of 16 crystals), and five elements' mean surface energies within 21% of measurement; compounds' are untested."}, "notes": ["The surface stress is rough: in our test on one face of a metal, it went from 0.8 to 1.9 N/m with the mesh and the thickness.", "The cut breaks 16.5 Mg–Mg (3.03 to 3.44 Å), 11.0 Sc–Mg (3.07 Å), 5.5 Sc–Al (3.05 Å) and 5.5 Sc–Sc (3.39 Å) bonds per nm², for the two new faces together.", "The slab's two sides differ, so its energy and stress are their means, and any pair of numbers is in the order of the terminations.", "The slab is bare and stoichiometric. A learned potential (PET-OMat) chose its cut and starting positions, from which r²SCAN relaxed it, with its middle held. A reconstruction may have been missed, and no other thickness was tried."], "structure": {"cell": {"a": 3.511, "b": 4.993, "c": 20.055}, "sites": [["Sc", "2a", 0, 0, 0], ["Sc", "4j", 0.5, 0, 0.3854], ["Mg", "4i", 0, 0, 0.2524], ["Mg", "4j", 0.5, 0, 0.1295], ["Al", "2c", 0.5, 0.5, 0]], "relaxed_in": "r²SCAN", "starting_structure": "a calculated one from the Alexandria database", "slab": {"atoms": 24, "thickness_A": 14.5, "surface_cell": {"a": 3.51, "b": 10.48, "gamma": 80.4}}}, "values": {"mean_surface_energy_J_per_m2": 1.07, "work_function_eV": [3.47, 3.65], "mean_tensile_surface_stress_averaged_over_directions_N_per_m": 1.1, "outer_atoms_move_out_from_slab_middle_A": [{"Mg": 0.04}, {"Mg": -0.06}]}, "ground_state": {"method": "r²SCAN", "program": "dft", "energy_above_hull_meV_per_atom": 29, "magnetic_order": "none"}, "notes_on_the_results": {"notes": ["Another cut of this face gives 1.12 J/m², as the mean of its two sides.", "Another cut of this face gives 1.14 J/m²."]}, "run_times": {"this_property": ["The learned potential PET-OMat, first guess at the structure, which DFT may not use (8 atoms): 10 s on 4 vCPUs (AMD EPYC).", "The learned potential PET-OMat, screening and relaxations of candidate slabs, 3 runs (at most 112 atoms): from 32 s (1 face) to 3.6 min (14 faces) on 16 vCPUs, summing to 4.8 min.", "r²SCAN relaxation in a fixed cell, 2 runs (cell with vacuum): 61 s (16 atoms, 88 k-points, 3 steps) and 2.8 min (24 atoms, 44 k-points, 4 steps) on 4 vCPUs.", "r²SCAN relaxation in a fixed cell, 4 runs (cell with vacuum): from 1.8 min (48 atoms, 22 k-points, 5 steps) to 3.5 min (48 atoms, 22 k-points, 4 steps) on 16 vCPUs (Intel Xeon), summing to 11 min.", "r²SCAN single point, 4 runs: from 95 s (8 atoms, 1,344 k-points) to 3.6 min (24 atoms, 96 k-points, cell with vacuum) on 4 vCPUs, summing to 8.7 min.", "r²SCAN single point, 7 runs: from 33 s (8 atoms, 1,360 k-points) to 2.1 min (48 atoms, 48 k-points, cell with vacuum) on 16 vCPUs, summing to 7.7 min.", "Together these used 7.2 vCPU-hours.", "These runs were for 6 cuts of its faces together."]}}